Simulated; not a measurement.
{"formula": "Na2ZnGeO4", "space_group": "Pc", "property": "band gap", "method": {"name": "HSE06, without phonons or spin–orbit coupling, but for the values that name the coupling", "program": "dft"}, "notes": ["HSE06's band edges were sought on its k-mesh, at points where the ground state's bands lie at or near their edges, and where its own levels pointed to a narrower gap. So a place that symmetry doesn't fix is usually taken from those bands, and is only rough.", "Coordinates of k are in the reciprocal axes of the conventional cell."], "structure": {"cell": {"a": 5.314, "b": 5.573, "c": 8.9, "beta": 126.57}, "sites": [["Na", "2a", 0, 0.1793, 0], ["Na", "2a", 0.2526, 0.3197, 0.7552], ["Zn", "2a", 0.5157, 0.1864, 0.5054], ["Ge", "2a", 0.7675, 0.3157, 0.2527], ["O", "2a", 0.1222, 0.2939, 0.2784], ["O", "2a", 0.4788, 0.1544, 0.0501], ["O", "2a", 0.658, 0.3795, 0.7268], ["O", "2a", 0.8331, 0.206, 0.4584]], "relaxed_in": "r²SCAN", "starting_structure": "a measured one from the Crystallography Open Database"}, "values": {"band_gap_eV": 4.56, "gap_type": "indirect", "valence_top_at": "near k = (0.21, 0.5, −0.05)", "conduction_bottom_at": "Γ", "least_direct_gap_eV": 4.62, "least_direct_gap_at": "Γ", "band_gap_with_spin_orbit_eV": 4.56}, "ground_state": {"method": "r²SCAN", "program": "dft", "energy_above_hull_meV_per_atom": 0, "band_gap_eV": 3.31, "magnetic_order": "none"}, "notes_on_the_results": {"notes": ["Spin–orbit coupling doesn't change the gap in r²SCAN on this structure, and so is taken not to change HSE06's."], "on_the_method": {"known_error": "In our tests on crystals other than halides to which it gave 4 to 6 eV, HSE06 missed 14 measured band gaps by 0.4 eV on average, nearly always too narrow, and 28 edges of absorption by as much, either way."}}, "run_times": {"this_property": ["HSE06 single point with band energies (16 atoms, 36 k-points, bands at 7 k-points): 29 s on 16 vCPUs (AMD EPYC).", "r²SCAN+SOC single point with band energies (16 atoms, 48 k-points, with a search for the band edges over many further k-points): 53 s on 16 vCPUs (AMD EPYC).", "Together these used 22 vCPU-minutes.", "Of these, the runs added for a study of the band edges with spin–orbit coupling (methods run: r²SCAN+SOC) used 14 vCPU-minutes.", "A calculation may also rest on runs that weren't added for it."]}}